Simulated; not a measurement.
{"film": "amorphous InGaZnO₄", "defect": "two H in an oxygen vacancy", "method": "Plane-wave PAW DFT in VASP 6.6.1, with the potentials In_d, Ga_d_GW, Zn, O and H, at 450 eV, in a periodic amorphous cell of about 72 metal atoms, made self-consistent at the one k-point (¼, ¼, ¼). Each run begins with a rough one in PBEsol, which in a charged cell gives a BRMIX warning, as it starts from neutral atoms. Every run is a single point at a structure that r²SCAN relaxed in our DFT code, in a cell that a learned potential had quenched. A defect's structure is a minimum from a search about one site. It needn't be the lowest there, nor its charge the stable one. The cell has one defect for about 100 O, and a uniform background cancels any charge. Its O are matched to the perfect film's by the least movement, which also names any vacant site, and a distance from the defect is from the nearest of that site and its H. r²SCAN and LAK are meta-GGAs, and HSE06 is a screened hybrid. A hyperfine coupling, as ESR or ENDOR sees it, is between the cell's one unpaired electron and a nucleus, with the atoms at rest, scalar relativity and no spin–orbit coupling. It has an isotropic (Fermi contact) part and a dipolar one, and its principal values include both. The core's polarisation is included for O, and left out for the metals. The nuclear g-factors are 5.586 for ¹H, −0.758 for ¹⁷O, 1.231 for ¹¹⁵In, 1.344 for ⁶⁹Ga and 0.350 for ⁶⁷Zn, from PySCF's table. An atom's spin is that within its own sphere, so the atoms' spins add up to less than one, and H's small sphere holds only about 37% of a neutral H atom's. The spread is the share of the atoms over which the spin lies, by the participation ratio of their spins' sizes. The pattern's standard deviation is that in field of all the ESR lines together, resolved splittings included, from the couplings of all the cell's In, Ga and H, taken as those isotopes, over all directions, at a g of 2 and in a much greater field. It isn't one line's width, and where one nucleus gives most of it, ESR may see separate lines. In, Ga and Zn count as bonded to O within 2.65, 2.35 and 2.5 Å, and to H within 2.45, 2.2 and 2.25, and H to O within 1.3.", "film's_making": "The film is modelled by 8 cubic, periodic and stoichiometric cells of 168 atoms, with no surface and no hydrogen of their own. A learned potential cooled each from a melt, at 10 K/ps from 1,900 to 700 K, at no pressure. r²SCAN relaxed the cells to zero pressure, though a cube keeps a shear stress of about 1 GPa, and aged them: it put a vacancy (neutral, and +2) or a proton at each O, or a hydride beside each metal atom, relaxed, undid that and relaxed again, and kept any form that was over 0.04 eV lower with no O–O or metal–metal bond. A wider search can still find lower ones. A sputtered or ALD film isn't made so, and its structure may differ.", "known_errors": "Such a form is almost never the stable one, and many sites have none. Of about 2,100, 99% lay over the mean of the two neighbouring charges in HSE06, and a neutral H atom by 1.7 to 3.2 eV. In eight small radicals in r²SCAN, each element's largest principal values were on average within 3% of those of PySCF with all electrons. In another, whose spin lies in a p orbital of O, r²SCAN's isotropic part there was 50% too large, and HSE06's 4%. At a Zn with spin in its d shell, the core's term that is left out can exceed the isotropic coupling. In six defects' cells in r²SCAN, four k-points moved the largest isotropic coupling by at most 3%, though in three the gap closed, so a larger cell, which wasn't tried, might not hold the electron so. LAK's and HSE06's values are at r²SCAN's structure, and would differ at their own. No second code has repeated a film.", "lab_check": "Against the largest principal values at ten nuclei, of interstitial Zn in ZnSe, H in CaF₂, muonium in MgO and the radicals ZnH, GaO and InO, HSE06's median miss was 5%, with eight within 30%, which passes our bars of 15% and three quarters. r²SCAN's was 5%, and LAK's 6%. But the only Ga and In among them, in GaO and InO, were 46 and 68% too small in HSE06, 30 and 44% in r²SCAN, and 10 and 12% in LAK. We found no measured coupling of a vacancy, or in a film.", "series": "Hyperfine couplings: pairs of H in oxygen vacancies in amorphous InGaZnO₄", "cell": {"name": "cell 2, site 148", "atoms_with_no_defect": "In24 Ga24 Zn24 O96", "side_Å": 12.93, "film's_density_g/cm³": 5.84}, "charge": "+1", "hydrogen_is": "two H on metals", "metals_about_the_vacant_site_in_the_perfect_film": "In2GaZn", "about_this_form": ["This form is a minimum in r²SCAN, but not in HSE06. Relaxing it in HSE06 in our DFT code led to another structure, with a move of 2.1 Å and a formation energy about 2.1 eV lower, whose highest electron lies in the conduction band. All values here, HSE06's included, are at r²SCAN's structure.", "The perfect film here is a lower form of the cell, to which the search for this defect led."], "electrons": "one fewer than O²⁻, OH⁻, H⁻ and H₂ need, as with a neutral H atom or a hole on O", "energy_over_the_mean_of_the_two_neighbouring_charges'_forms_in_HSE06_in_dft,_which_is_positive_if_this_form_is_never_the_stable_one_eV": 2.48, "spin's_spread": {"r²SCAN": 0.042, "LAK": 0.043, "HSE06": 0.034}, "atom_with_the_most_spin_in_its_sphere": {"r²SCAN": "H 167", "LAK": "H 167", "HSE06": "H 167"}, "nuclei,_which_are_any_H_and_the_atoms_with_the_most_spin_or_contact_density": [{"nucleus": "¹H of atom 167", "neighbours_(and_how_many_O_each_metal_has)": "Zn at 1.78 Å (4 O), Zn at 1.84 Å (4 O); nearest O at 2.36 and 2.58 Å", "spin_in_s,_p_and_d": {"r²SCAN": "0.191 0.000 0.000", "LAK": "0.187 0.000 0.000", "HSE06": "0.224 0.000 0.000"}, "isotropic_coupling_MHz": {"HSE06": 849}, "principal_values_MHz": {"HSE06": [847, 850, 851]}}, {"nucleus": "¹H of atom 168", "neighbours_(and_how_many_O_each_metal_has)": "Ga at 1.68 Å (4 O), In at 2.05 Å (5 O); nearest O at 2.49 and 2.50 Å", "spin_in_s,_p_and_d": {"r²SCAN": "0.001 0.000 0.000", "LAK": "0.001 0.000 0.000", "HSE06": "0.001 0.000 0.000"}, "isotropic_coupling_MHz": {"HSE06": 4.6}, "principal_values_MHz": {"HSE06": [2.9, 3.2, 7.6]}}, {"nucleus": "¹⁷O of atom 78", "neighbours_(and_how_many_O_each_metal_has)": "Zn at 1.87 Å (4 O), In at 2.08 Å (5 O), In at 2.16 Å (6 O), Zn at 2.32 Å (4 O)", "from_the_defect_Å": 2.36, "in_the_perfect_film": "Zn at 1.90 Å (5 O), In at 2.10 Å (6 O), Zn at 2.13 Å (4 O), In at 2.17 Å (6 O)", "moved_from_there_Å": 0.23, "spin_in_s,_p_and_d": {"r²SCAN": "0.006 0.159 0.000", "LAK": "0.007 0.166 0.000", "HSE06": "0.007 0.179 0.000"}, "isotropic_coupling_MHz": {"HSE06": -48}, "principal_values_MHz": {"HSE06": [-14, -14, -116]}}, {"nucleus": "¹⁷O of atom 135", "neighbours_(and_how_many_O_each_metal_has)": "Ga at 1.89 Å (5 O), Zn at 1.99 Å (4 O), Zn at 2.06 Å (4 O), Ga at 2.10 Å (5 O)", "from_the_defect_Å": 2.58, "in_the_perfect_film": "Ga at 1.88 Å (5 O), Zn at 2.03 Å (5 O), Ga at 2.03 Å (5 O), Zn at 2.10 Å (4 O)", "moved_from_there_Å": 0.02, "spin_in_s,_p_and_d": {"r²SCAN": "0.003 0.078 0.000", "LAK": "0.004 0.082 0.000", "HSE06": "0.003 0.074 0.000"}, "isotropic_coupling_MHz": {"HSE06": -24.2}, "principal_values_MHz": {"HSE06": [-9.7, -9.8, -53.1]}}, {"nucleus": "⁶⁷Zn of atom 64", "neighbours": "O at 1.87, 1.99, 2.00 and 2.02 Å; H at 1.84 Å; nearest metal Zn at 2.82 Å", "from_the_defect_Å": 1.84, "in_the_perfect_film": "O at 1.90, 2.02, 2.03, 2.11 and 2.22 Å; nearest metal Zn at 2.69 Å", "moved_from_there_Å": 0.25, "spin_in_s,_p_and_d": {"r²SCAN": "-0.012 -0.004 0.083", "LAK": "-0.013 -0.007 0.090", "HSE06": "-0.013 -0.004 0.070"}, "isotropic_coupling_MHz": {"HSE06": -58.9}, "principal_values_MHz": {"HSE06": [-49.7, -52.4, -74.5]}}, {"nucleus": "⁶⁷Zn of atom 50", "neighbours": "O at 1.90, 2.02, 2.04 and 2.32 Å; H at 1.78 Å; nearest metal Zn at 2.93 Å", "from_the_defect_Å": 1.78, "in_the_perfect_film": "O at 1.90, 2.00, 2.04 and 2.13 Å; nearest metal Zn at 2.96 Å", "moved_from_there_Å": 0.17, "spin_in_s,_p_and_d": {"r²SCAN": "-0.007 0.009 0.053", "LAK": "-0.007 0.007 0.054", "HSE06": "-0.007 0.011 0.045"}, "isotropic_coupling_MHz": {"HSE06": -33.0}, "principal_values_MHz": {"HSE06": [-18.3, -35.9, -44.9]}}, {"nucleus": "¹¹⁵In of atom 23", "neighbours": "O at 2.08, 2.16, 2.17, 2.20, 2.25 and 2.32 Å; nearest metal Ga at 2.97 Å", "from_the_defect_Å": 4.4, "in_the_perfect_film": "O at 2.09, 2.17, 2.18, 2.21, 2.27 and 2.30 Å; nearest metal Ga at 3.02 Å", "moved_from_there_Å": 0.13, "spin_in_s,_p_and_d": {"r²SCAN": "-0.002 0.003 0.005", "LAK": "-0.002 0.003 0.005", "HSE06": "-0.002 0.004 0.005"}, "isotropic_coupling_MHz": {"HSE06": -51.5}, "principal_values_MHz": {"HSE06": [-37.1, -58.2, -59.3]}}, {"nucleus": "¹¹⁵In of atom 5", "neighbours": "O at 2.04, 2.08, 2.14, 2.15 and 2.31 Å; nearest metal Ga at 2.97 Å", "from_the_defect_Å": 2.53, "in_the_perfect_film": "O at 2.05, 2.10, 2.18, 2.23, 2.28 and 2.51 Å; nearest metal Zn at 3.08 Å", "moved_from_there_Å": 0.31, "spin_in_s,_p_and_d": {"r²SCAN": "-0.002 -0.002 0.000", "LAK": "-0.002 -0.002 0.000", "HSE06": "-0.002 -0.002 0.000"}, "isotropic_coupling_MHz": {"HSE06": -45.7}, "principal_values_MHz": {"HSE06": [-44.4, -45.1, -47.5]}}], "ESR_pattern's_standard_deviation_mT": {"whole": {"r²SCAN": 15.8, "LAK": 15.5, "HSE06": 17.4}, "without_the_nucleus_that_adds_most": {"r²SCAN": 8.7, "LAK": 8.7, "HSE06": 8.5}}, "run_times": ["r²SCAN single point with spin, and hyperfine couplings, in VASP (169 atoms): 2,739 s on 16 vCPUs (Intel Xeon).", "LAK single point with spin, and hyperfine couplings, in VASP (169 atoms): 2,838 s on 16 vCPUs (AMD EPYC).", "HSE06 single point with spin, and hyperfine couplings, in VASP (169 atoms): 3,849 s on 32 vCPUs (AMD EPYC)."]}